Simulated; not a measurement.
{"formula": "Ba2Cu2O5", "space_group": "Pna2_1", "property": "surface energy and band edges", "of": {"face": "(0 1 1)", "terminations": ["Ba, with O at 0.39 Å beneath it as cut", "Ba, with O at 0.44 Å beneath it as cut"]}, "method": {"name": "r²SCAN on a slab, with HSE06 for the band edges that are marked so", "program": "dft", "known_error": "In our tests on ten faces, ionisation energies were on average 0.4 eV off in HSE06 and 0.8 in r²SCAN, and up to 1.1 and 1.7 too low (MgO), and seven faces' affinities 0.3 and 0.4 eV off on average, and up to 0.9 and 1.2; the surface energy is untested."}, "notes": ["The cut breaks 13.0 Ba–O (2.65 to 2.76 Å) bonds per nm², for the two new faces together.", "The slab's two sides differ, so its energy and stress are their means, and any pair of numbers is in the order of the terminations.", "The slab is bare and stoichiometric. A learned potential (PET-OMat) chose its cut and starting positions, from which r²SCAN relaxed it, with its middle held. A reconstruction may have been missed.", "The remaining notes are on the crystal's structure and ground state.", "In our tests on oxides and fluorides of Cu or Ag that is beyond divalent, the gap in r²SCAN was typically 45 to 65% narrower than HSE06's, which may itself be too wide."], "caution": "The crystal's structure or ground state is in some doubt; see the notes after the results.", "structure": {"cell": {"a": 10.596, "b": 4.125, "c": 13.91}, "sites": [["Ba", "4a", 0.0434, 0.1818, 0], ["Ba", "4a", 0.2088, 0.171, 0.3227], ["Cu", "4a", 0.0126, 0.3406, 0.708], ["Cu", "4a", 0.2346, 0.1569, 0.6188], ["O", "4a", 0.044, 0.6642, 0.331], ["O", "4a", 0.0819, 0.3274, 0.5865], ["O", "4a", 0.1255, 0.4425, 0.1624], ["O", "4a", 0.164, 0.1617, 0.7405], ["O", "4a", 0.2085, 0.672, 0.9964]], "relaxed_in": "r²SCAN", "starting_structure": "a calculated one from the Materials Project", "slab": {"atoms": 180, "thickness_A": 19.8, "surface_cell": {"a": 10.6, "b": 14.51, "gamma": 90.0}}}, "values": {"mean_surface_energy_J_per_m2": 0.66, "ionisation_energy_eV": [3.76, 3.57], "electron_affinity_eV": [2.43, 2.24], "ionisation_energy_hse06_eV": [4.49, 4.31], "electron_affinity_hse06_eV": [1.93, 1.75], "mean_tensile_surface_stress_averaged_over_directions_N_per_m": 0.6, "outer_atoms_move_out_from_slab_middle_A": [{"Ba": -0.22}, {"Ba": -0.18}]}, "ground_state": {"method": "r²SCAN", "program": "dft", "energy_above_hull_meV_per_atom": 28, "magnetic_order": "none"}, "notes_on_the_results": {"notes": ["The remaining notes are on the crystal's structure and ground state.", "Learned potentials relaxed some other structures of this formula and put them higher, and DFT didn't calculate them, so one may still be lower."]}, "run_times": {"this_property": ["The learned potential PET-OMat, first guess at the structure, which DFT may not use (36 atoms): 13 s on 4 vCPUs (Intel Xeon).", "The learned potential PET-OMat, screening and relaxations of candidate slabs, 4 runs (at most 128 atoms): from 2.1 min (1 face) to 8.8 min (12 faces) on 16 vCPUs (AMD EPYC), summing to 18 min.", "r²SCAN single point, 16 runs: from 20 s (108 atoms, 2 k-points, cell with vacuum) to 9.2 min (180 atoms, 9 k-points, cell with vacuum) on 16 vCPUs, summing to 31 min.", "r²SCAN single point, 2 runs (36 atoms): 58 s (20 k-points) and 1.9 min (28 k-points) on 4 vCPUs (Intel Xeon).", "r²SCAN relaxation in a fixed cell, 8 runs (cell with vacuum): from 51 s (36 atoms, 8 k-points, 7 steps) to 4.3 min (180 atoms, 4 k-points, 5 steps) on 16 vCPUs (Intel Xeon), summing to 24 min.", "r²SCAN single point with band energies, 4 runs (cell with vacuum): from 4.0 min (72 atoms, 21 k-points, bands at 26 k-points) to 13 min (180 atoms, 9 k-points, bands at 12 k-points) on 16 vCPUs (Intel Xeon), summing to 31 min.", "r²SCAN single point with band energies, 2 runs (36 atoms, bands at 1 k-point): 38 s (12 k-points) and 68 s (32 k-points) on 4 vCPUs (Intel Xeon).", "HSE06 single point with band energies (36 atoms, 24 k-points, bands at 2 k-points): 84 s on 32 vCPUs (Intel Xeon).", "HSE06 single point, 4 runs (cell with vacuum): from 3.0 min (36 atoms, 8 k-points) to 21 min (108 atoms, 4 k-points) on 16 vCPUs (Intel Xeon), summing to 34 min.", "Together these used 38 vCPU-hours.", "These runs were for 5 cuts of its faces together."]}}